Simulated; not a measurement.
{"property": "XPS core-level shifts at a defect", "host": "α-Al₂O₃", "formula": "Al2O3", "space_group": "R-3c", "defect": "Zn on a site of Al", "symbol": "Zn_Al(-1)", "charge": -1, "series": ["Core-level shifts of the host's atoms around a guest on a site of Al in α-Al₂O₃"], "method": "Every value is calculated by DFT, and not measured, in the plane-wave PAW program VASP 6.6.1. The cell has 190 sites, on a lattice from r²SCAN in our DFT code, with one mean-value k-point, a cutoff of 410 eV, a finer grid for the density than usual and the PAW files Al_GW, O and Zn. The start is the lowest state of this charge in an earlier search of many sites, shapes and spins, in r²SCAN and HSE06. Its relaxation is in the meta-GGA r²SCAN, as a closed shell. That state's bonds, charges and core levels are used to choose at most three atoms, within 5.5 Å of the defect. On that structure, r²SCAN, the screened hybrid HSE06 and the GGA PBEsol give each one's binding energy as the difference of two total energies (ΔSCF), without and with a whole core hole. Its electron leaves the cell, the valence electrons relax, and the atoms and the other core electrons are held. The hole has no spin, and there is no spin–orbit coupling. Such an energy holds a constant of the PAW file, so only its shift is given, from a reference in the same supercell. Our own code aligns each cell with the perfect one by its far atoms' core levels, and takes out the potential of a charged defect's images, as Kumagai and Oba's point charges (Phys. Rev. B 89, 195205) in the crystal's calculated static permittivity. Bader charges are from critic2, with the smooth valence density summed in the whole density's basins, so they can differ from all-electron ones. The warm-ups start from neutral atoms' density, which in a charged cell draws a harmless warning from VASP's mixer (BRMIX).", "definitions": "A positive shift is to a higher binding energy. It's that between two peaks of one sample, with one Fermi level, in the limit of few defects. A defect that moves the Fermi level also moves all the peaks together, which isn't counted. A charged defect's own potential is counted, with no screening by free carriers or by a nearby defect of the other sign. The initial-state part is from the Kohn–Sham core level in the ground state, and the screening part is the rest, which is negative where the electrons screen the hole better than at the reference. The final state is the one that an SCF with a closed shell reached, and there are no satellites, widths or intensities. Few atoms lie beside a dilute defect, so a shift doesn't show that its peak could be seen. A small v is a vacancy.", "lab_check": "This method missed its lab check, whose mark was a mean miss of 25%. On 36 shifts of a host's atom with one or two known bonds changed, r²SCAN's mean miss was 0.63 eV, or 56% of the measured shifts' mean size (59% in HSE06 and 52% in PBEsol). Of the 34 that were measured at 0.3 eV or more, it gave 33 the right sign and 1 almost no shift, but it gave the smaller shift of Si–H in silicon the wrong sign. All are lines of O, C, Si, Ge or As, so no metal's line was checked, and none was measured at a lone defect in a bulk crystal. They are of the same bond at a surface, at an interface or in a film, where its strain, screening and charge differ. Our shift was too large in 13 of the 14 where our defect was charged (mostly O–H), and too small in 15 of the 22 where it was neutral. On 6 shifts between two forms of a guest, mostly in heavily doped or implanted samples, r²SCAN's mean miss was 2.55 eV (89%), with every sign right. Most of that miss is from two shifts in SiO₂ between forms of opposite charge, which it made about 2.5 times too large.", "known_error": "In our tests in r²SCAN, a cell about twice as large moved 35 shifts at 16 charged defects by a mean 0.02 eV (1.5% of their mean size) and at most 0.08, and 12 shifts at 6 neutral ones by a mean 0.04 eV (6%) and at most 0.15, at a deep defect in silicon. A cutoff of 600 eV with harder PAW files for the light elements moved 20 shifts by a mean 0.01 eV (0.7%). Like atoms' core levels in the perfect cells differ by up to 0.04 eV, and mostly by under 0.01, so a shift of under 0.1 eV means little. Searching 61 defects again, with three times the random moves, found a lower state at 7 of their 183 stable charges (4%).", "notes": ["Zn's own line isn't given, as this defect is the reference for Zn's other forms in this crystal.", "In our tests on a few gas molecules, the frozen core of this PAW file for Al put two Al 2p shifts a mean 0.15 eV (12%) off all-electron ΔSCF's in PySCF."], "lines": [{"line": "O 1s", "atom": "O7", "which": "the O whose bonds the defect changes most, or one of several such, which is on or near a site of its own, 2.2 Å from the nearest part of the defect", "neighbours_in_r²SCAN": "3 Al at 1.81 to 1.92 Å and 1 Zn at 2.19 Å", "Bader_charge_in_r²SCAN_e": -1.64, "against": "the line of O in the perfect crystal", "shift_eV": {"r²SCAN": -0.98, "HSE06": -0.97, "PBEsol": -0.95}, "agreement_between_methods": "The three methods agree on the sign. They span 0.03 eV, or 3% of their mean size.", "parts_in_r²SCAN_eV": {"initial_state": -0.91, "screening": -0.07}, "alignment_and_images_included_in_r²SCAN_eV": -0.36, "reference_sites_in_r²SCAN": [{"neighbours": "4 Al at 1.86 to 1.97 Å", "Bader_charge_e": -1.68}]}, {"line": "Al 2p", "atom": "Al8", "which": "of the Al at and around the defect, the one with the largest initial-state shift, which is on or near a site of its own, 2.7 Å from the nearest part of the defect", "neighbours_in_r²SCAN": "6 O at 1.90 to 1.92 Å", "Bader_charge_in_r²SCAN_e": 2.52, "against": "the line of Al in the perfect crystal", "shift_eV": {"r²SCAN": -0.64, "HSE06": -0.64, "PBEsol": -0.62}, "agreement_between_methods": "The three methods agree on the sign. They span 0.02 eV, or 3% of their mean size.", "parts_in_r²SCAN_eV": {"initial_state": -0.63, "screening": -0.01}, "alignment_and_images_included_in_r²SCAN_eV": -0.36, "reference_sites_in_r²SCAN": [{"neighbours": "6 O at 1.86 to 1.97 Å", "Bader_charge_e": 2.52}]}], "structure_in_r²SCAN": {"shape": "One Zn lies on a 6-fold site of Al, with 6 O at 1.94 to 2.19 Å.", "largest_force_eV_per_Å": 0.03, "nearest_and_most_shifted_atoms": {"columns": "atom, x, y and z (Å from the defect's middle), Bader charge (e), and initial-state shift (eV; Al 2p and O 1s) from its own site in the perfect crystal, or for one of the defect's own atoms from its reference", "rows": ["Zn1 0.000 0.000 0.000 +1.35 –", "O2 -1.011 -1.497 0.706 -1.60 -0.68", "O3 1.804 -0.126 0.706 -1.60 -0.68", "O4 -0.791 1.627 0.706 -1.60 -0.68", "O5 0.779 -1.306 -1.574 -1.64 -0.90", "O6 -1.521 -0.019 -1.574 -1.64 -0.90", "O7 0.744 1.329 -1.574 -1.64 -0.91", "Al8 0.001 0.001 -2.741 +2.52 -0.63", "Al9 -2.354 -1.360 -0.663 +2.52 -0.47", "Al10 2.357 -1.357 -0.663 +2.52 -0.48", "Al11 -0.001 2.721 -0.663 +2.52 -0.48", "Al12 -0.002 -2.764 1.513 +2.52 -0.43", "Al13 -2.393 1.386 1.513 +2.52 -0.43", "Al14 2.396 1.382 1.513 +2.52 -0.43", "O15 1.648 -2.640 0.669 -1.68 -0.36", "O16 -3.110 -0.105 0.669 -1.68 -0.36", "Al17 2.378 1.378 -2.349 +2.52 -0.49"]}, "primitive_cell_Å": ["-4.7596 0.0000 0.0000", "2.3798 -4.1219 0.0000", "-2.3798 1.3740 4.3321"], "supercell_matrix": [[-2, -3, -1], [0, 2, -1], [3, 0, -1]], "nearest_image_Å": 12.7}, "run_times": ["r²SCAN relaxation in VASP, with core levels and a triplet's single point (190 atoms): 609 s on 16 vCPUs (AMD EPYC).", "r²SCAN relaxation of the perfect cell in VASP, with core levels (190 atoms): 185 s on 16 vCPUs (Intel Xeon).", "r²SCAN single point in VASP, and its Bader charges in critic2, 2 runs (190 atoms): 348 to 443 s each on 16 vCPUs (AMD EPYC).", "r²SCAN single points without a core hole and with each, in VASP, from a semilocal warm-up, 3 runs (190 atoms): 408 to 439 s each on 16 vCPUs (AMD EPYC, Intel Xeon).", "HSE06 single point without a core hole, in VASP, from a semilocal warm-up, 2 runs (190 atoms): 898 to 1,098 s each on 16 vCPUs (AMD EPYC).", "HSE06 single point with a core hole, in VASP, from a semilocal warm-up, 4 runs (190 atoms): 964 to 1,224 s each on 16 vCPUs (AMD EPYC, Intel Xeon).", "PBEsol single points without a core hole and with each, in VASP, from a semilocal warm-up, 3 runs (190 atoms): 172 to 413 s each on 16 vCPUs (AMD EPYC, Intel Xeon).", "PBEsol single point without a core hole, in VASP, from a semilocal warm-up (190 atoms): 137 s on 16 vCPUs (AMD EPYC)."]}